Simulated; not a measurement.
{"formula": "YHfAl4", "space_group": "F-43m", "property": "Bader charges", "method": {"name": "r²SCAN, with Bader's analysis of the density", "program": "our DFT code", "known_error": "In our tests on over 100 crystals, our DFT code's and VASP's mean charges of an element differed by 0.01 e in the median, and by about 0.3 e at most, in perchlorates, where our DFT code's match a calculation with all the electrons."}, "notes": ["A Bader charge is not an oxidation state: in a salt it's usually smaller, and in an alloy it also counts how the atoms share the space.", "Our own script averages the atoms' charges, and gives any maximum of the density on a bond between two like atoms of a non-metal or metalloid to those atoms.", "Electrons between the atoms, as in an electride, count as an atom's unless the density has a maximum there.", "The values leave out spin–orbit coupling."], "structure": {"cell": {"a": 7.64}, "sites": [["Y", "4a", 0, 0, 0], ["Hf", "4c", 0.25, 0.25, 0.25], ["Al", "16e", 0.6246, 0.6246, 0.6246]], "relaxed_in": "r²SCAN", "starting_structure": "a calculated one from the Alexandria database"}, "values": {"mean_charges_e": {"Y": 1.39, "Hf": 0.85, "Al": -0.56}, "mean_basin_volumes_Å3": {"Y": 15.8, "Hf": 19.4, "Al": 19.1}}, "ground_state": {"method": "r²SCAN", "program": "our DFT code", "energy_above_hull_meV_per_atom": 43, "magnetic_order": "none"}, "run_times": {"this_property": ["Our DFT code, r²SCAN single point with Bader charges (6 atoms, 9×9×9 k-mesh): 8 s on 4 vCPUs (AMD EPYC)."]}}